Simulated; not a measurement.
{"formula": "Fe6CoGe", "space_group": "P4/mmm", "property": "orbital make-up of the electronic states", "method": {"name": "r²SCAN, with Löwdin's projections of the states", "program": "our DFT code", "known_error": "In our tests on 61 crystals, our DFT code and VASP agreed within 0.05 eV on a centre and 1 point on a share nine times in ten, but another choice of orbitals often changes a share by 10 to 60% of itself, and typically moves a centre by 0.1 eV, or by 0.3 for an early metal's d and 0.7 for a metal's p."}, "notes": ["Our DFT code projects the states on free atoms' orbitals, made orthogonal by Löwdin's method, and our own script averages over energy, so counts and shares are approximate.", "A shell's centre is the mean energy of the middle 80% of its filled states, over all its element's atoms, and its marks are the means around their 10% and 90% points. Its count includes its share of the bonds, so a formally empty shell has one too.", "Energies are from the Fermi level, and states are counted down to −12 eV, or −17 for Ge 4s and Ge 4p. A shell may have gaps between its marks, so its centre is a mean and needn't be a level. Weight in a distant band can pull a mark far out, and the centre too.", "Densities of states are of both spins, and are converged to about 5%, except beside narrow peaks and in dips. Those at the Fermi level are averaged over about 0.1 eV, so beside a steep edge they take in its tail.", "The rest of the states lies in shells that aren't named, such as most elements' outer s, or in no orbital, as between the atoms. Most metals' empty p shells aren't projected on, so their neighbours' counts and shares take in part of that weight.", "The remaining notes are on the crystal's structure and ground state.", "r²SCAN puts the magnetic metals Cr, Fe and Co too low in energy beside many of their compounds, so one that has been made can seem unstable, most of all where that element is among its competing phases.", "r²SCAN can give a metal moments that are too large, or that the real one lacks, and can choose the wrong order."], "structure": {"cell": {"a": 4.065, "c": 5.759}, "sites": [["Fe", "1a", 0, 0, 0], ["Fe", "1d", 0.5, 0.5, 0.5], ["Fe", "4i", 0, 0.5, 0.2599], ["Co", "1b", 0, 0, 0.5], ["Ge", "1c", 0.5, 0.5, 0]], "relaxed_in": "r²SCAN", "starting_structure": "a calculated one from the Open Quantum Materials Database"}, "values": {"filled_shells": {"Fe 3d": {"electrons_per_atom": 6.8, "centre_eV": -2.77, "lower_mark_eV": -4.9, "upper_mark_eV": -1.0}, "Co 3d": {"electrons_per_atom": 7.7, "centre_eV": -2.95, "lower_mark_eV": -4.9, "upper_mark_eV": -1.4}, "Ge 4s": {"electrons_per_atom": 1.5, "centre_eV": -10.02, "lower_mark_eV": -11.4, "upper_mark_eV": -4.1}, "Ge 4p": {"electrons_per_atom": 3.4, "centre_eV": -4.61, "lower_mark_eV": -6.9, "upper_mark_eV": -1.4}}, "states_at_the_fermi_level_per_eV_per_atom": 0.56, "mean_states_per_eV_per_atom_in_ranges_from_the_fermi_level": {"−1.5 to 0 eV": 0.91, "−0.3 to 0 eV": 0.41, "0 to 0.3 eV": 0.69, "0 to 1.5 eV": 0.72}, "shares_at_the_fermi_level_percent": {"Fe 3d": 77, "Ge 4p": 5, "Co 3d": 4, "Ge 4s": 1, "the rest": 13}, "states_at_the_fermi_level_per_eV_per_atom_of_its_element": {"Fe 3d": 0.58, "Co 3d": 0.16, "Ge 4s": 0.051, "Ge 4p": 0.24}}, "ground_state": {"method": "r²SCAN", "program": "our DFT code", "energy_above_hull_meV_per_atom": 31, "magnetic_order": "ferromagnetic"}, "notes_on_the_results": {"notes": ["Within 1.5 eV of the Fermi level the density of states, per eV and atom and averaged over about 0.1 eV, is highest (1.65) at −1.40 eV. Within 1.5 eV of the Fermi level it is lowest (0.28) at −0.30 eV."]}, "run_times": {"this_property": ["Our DFT code, r²SCAN single point with density of states (8 atoms, 486 k-points, 3,072-point k-mesh for the density of states, spin-polarised): 25 s on 16 vCPUs (AMD EPYC)."]}}